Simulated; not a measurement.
{"formula": "Cs2Fe(SO4)2·6H2O", "space_group": "P2_1/c", "property": "Bader charges", "method": {"name": "r²SCAN+U (U = 2.5 eV on Fe), with Bader's analysis of the density", "program": "our DFT code", "known_error": "In our tests on over 100 crystals, our DFT code's and VASP's mean charges of an element differed by 0.01 e in the median, and by about 0.3 e at most, in perchlorates, where our DFT code's match a calculation with all the electrons."}, "notes": ["Sites are numbered by element in the order of the structure's list, and are given only where an element's atoms differ by 0.05 e or more.", "A Bader charge is not an oxidation state: in a salt it's usually smaller, and in an alloy it also counts how the atoms share the space.", "Our own script averages the atoms' charges, and gives any maximum of the density on a bond between two like atoms of a non-metal or metalloid to those atoms.", "The remaining notes are on the crystal's structure and ground state.", "In our tests on oxides, the gap in r²SCAN with a U missed measured ones by 0.5 eV on average, and was about as often too wide as too narrow.", "r²SCAN+U can choose the wrong magnetic order, or give one to a crystal that really has none."], "caution": "The crystal's structure or ground state is in some doubt; see the notes after the results.", "structure": {"cell": {"a": 6.387, "b": 12.847, "c": 9.329, "beta": 106.61}, "sites": [["Cs", "4e", 0.3546, 0.1443, 0.63], ["Fe", "2a", 0, 0, 0], ["H", "4e", 0.019, 0.6843, 0.6558], ["H", "4e", 0.0779, 0.5979, 0.7795], ["H", "4e", 0.0956, 0.1306, 0.2401], ["H", "4e", 0.3238, 0.1024, 0.2122], ["H", "4e", 0.3113, 0.6418, 0.524], ["H", "4e", 0.3325, 0.5647, 0.4006], ["S", "4e", 0.2581, 0.6453, 0.1041], ["O", "4e", 0.0029, 0.1103, 0.8256], ["O", "4e", 0.0566, 0.6818, 0.1385], ["O", "4e", 0.1685, 0.1164, 0.1632], ["O", "4e", 0.2018, 0.579, 0.9692], ["O", "4e", 0.2944, 0.5678, 0.4953], ["O", "4e", 0.3882, 0.7362, 0.0823], ["O", "4e", 0.3931, 0.5831, 0.2325]], "relaxed_in": "r²SCAN+U (U = 2.5 eV on Fe)", "starting_structure": "a measured one from the Crystallography Open Database"}, "values": {"mean_charges_e": {"Cs": 0.91, "Fe": 1.56, "H": 0.64, "S": 4.06, "O": -1.37}, "charges_of_unlike_sites_e": {"O1": -1.28, "O2": -1.44, "O3": -1.28, "O4": -1.44, "O5": -1.28, "O6": -1.45, "O7": -1.43}, "mean_basin_volumes_Å3": {"Cs": 36.6, "Fe": 9.9, "H": 1.7, "S": 3.6, "O": 17.9}}, "ground_state": {"method": "r²SCAN+U", "program": "our DFT code", "energy_above_hull_meV_per_atom": 0, "magnetic_order": "ferromagnetic", "kind_of_order_is_decided_in_this_method": false}, "notes_on_the_results": {"notes": ["The remaining notes are on the crystal's structure and ground state.", "The magnetic order is undecided, since the lowest states are too close to rank with confidence."]}, "run_times": {"this_property": ["Our DFT code, r²SCAN+U single point with Bader charges (62 atoms, 63 k-points, spin-polarised): 2.1 min on 16 vCPUs (AMD EPYC)."]}}